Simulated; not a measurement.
{"formula": "C8H6S2", "space_group": "P2_1/c", "property": "relaxed structure and formation energy", "method": {"name": "r²SCAN+rVV10", "program": "dft", "known_error": "On molecular and organic crystals with hydrogen in our tests, none with a Hubbard U, it put 14 formation energies 0.1 eV per atom below their measured enthalpies, and made volumes 5% too small, on average. Its competing phases and elements may have used any of our builds. Put on one zero, their energies agreed within 0.13 meV per atom in nine of ten, but about one magnetic run in fifty ended in another state."}, "notes": ["The hull is built from a list of measured and predicted phases of these elements, in the same method. Most of those were relaxed by a learned potential and then loosely by DFT, which in a few left the potential's cell as it was.", "The formation energy leaves out zero-point energy, which matters with so much hydrogen.", "The cohesive energy is relative to free atoms, and not to free molecules.", "An organic compound can lie far above the hull and still keep, since its bonds change only over high barriers.", "The groups are judged by their atoms' distances, and leave out bonds to metals.", "A label such as C1 counts that element's sites, in the structure's order.", "The formation energy is relative to graphite, H₂ molecules and orthorhombic S₈.", "Our list of phases has no other structure of this formula, so none was compared.", "In a crystal of molecules, the gap in r²SCAN+rVV10 was typically 35 to 45% narrower than by G₀W₀ in our tests."], "structure": {"cell": {"a": 7.493, "b": 5.697, "c": 8.933, "beta": 105.48}, "sites": [["C", "4e", 0.0743, 0.0196, 0.0687], ["C", "4e", 0.1008, 0.2052, 0.1713], ["C", "4e", 0.2627, 0.1823, 0.2955], ["C", "4e", 0.3592, 0.5191, 0.7863], ["H", "4e", 0.0068, 0.147, 0.6574], ["H", "4e", 0.3066, 0.1891, 0.8873], ["H", "4e", 0.4869, 0.5819, 0.8633], ["S", "4e", 0.2527, 0.6817, 0.626]], "relaxed_in": "r²SCAN+rVV10", "before_relaxation": {"source": "a measured one from the Crystallography Open Database", "space_group": "P2_1/c", "cell": {"a": 7.734, "b": 5.729, "c": 8.933, "beta": 106.72}, "sites": [["C", "4e", 0.0753, 0.0206, 0.0687], ["C", "4e", 0.0981, 0.217, 0.1717], ["C", "4e", 0.2649, 0.186, 0.2945], ["C", "4e", 0.3575, 0.5112, 0.7833], ["H", "4e", 0.0176, 0.1547, 0.6611], ["H", "4e", 0.3068, 0.2046, 0.8769], ["H", "4e", 0.4688, 0.554, 0.8561], ["S", "4e", 0.2511, 0.6727, 0.6241]]}}, "values": {"formation_energy_eV_per_atom": 0.072, "energy_above_hull_meV_per_atom": 193, "cohesive_energy_eV_per_atom": 5.04, "band_gap_eV": 2.57, "gap_is_direct": false, "least_direct_gap_eV": 2.72, "density_g_per_cm3": 1.5, "volume_Å3_per_atom": 11.48, "magnetic_order": "none", "covalent_groups_of_non_metals_per_formula_unit": {"C8H6S2": 1}, "dimensions_of_bonding": 0, "is_polar": false, "nearest_neighbours_Å": {"C–H": 1.08, "C–C": 1.37, "C–S": 1.71}, "neighbours": {"C1": "2 C at 1.38 and 1.44 Å (129° apart) and 1 S at 1.73 Å", "C2 and C3": "1 H at 1.08 Å and 2 C at 1.37 to 1.41 Å (C–C–C 113°)", "C4": "1 H at 1.08 Å, 1 C at 1.37 Å and 1 S at 1.71 Å (C–C–S 112°)", "H1, H2 and H3": "1 C at 1.08 Å", "S": "2 C at 1.71 and 1.73 Å (92° apart)"}, "lowest_mixture_of_other_formulas": [{"formula": "CH4", "space_group": "I-43m", "share_of_atoms": 0.469, "formation_energy_eV_per_atom": -0.258, "structure_is_from": "the Materials Project"}, {"formula": "C", "share_of_atoms": 0.406}, {"formula": "S", "share_of_atoms": 0.125}], "energy_above_that_mixture_meV_per_atom": 193}, "measured": ["Measured at an unlisted temperature: a = 7.734 Å, b = 5.729 Å, c = 8.933 Å and β = 106.72° (Pelletier and Brisse, Acta Crystallographica C, 1994; COD 2010263). The relaxed volume is 3.0% smaller. In the measured cell, the relaxed fractional coordinates put every atom but H within 0.08 Å of its measured place, and every H within 0.21 Å. A measured place of H is often rough, above all where it was found with X-rays, which hardly see H and put it too near the atom that it is bonded to.", "Measured: volume 11.96 Å³/atom (173 K, diffraction).", "Measured: volume 11.00 Å³/atom (100 K, diffraction)."], "notes_on_the_results": {"notes": ["DFT reaches this structure both by itself and after a learned potential has taken the relaxation's first steps. No distortion of lower symmetry was looked for, except any that an order of spins or orbitals brings, so the crystal may be unstable against one.", "The strongest bonds, judged by their lengths, form separate C₈H₆S₂ groups, and the shortest contact between those is H–H at 2.57 Å. Between atoms other than H it is C–S at 3.40 Å.", "No moments survive from a start with parallel spins.", "The band gap is indirect, from Γ to a point near k = (0.44, 0.45, 0.03). The least direct gap lies at a point near k = (0.41, 0.39, 0.02). Here k is in the reciprocal axes of the conventional cell."]}, "run_times": {"relaxation_and_ground_state": ["The learned potential PET-MAD, first guess at the structure, which DFT may not use (32 atoms): 23 s on 4 vCPUs (Intel Xeon).", "r²SCAN+rVV10 single point, 2 runs (32 atoms, 24 k-points, spin-polarised): 6 to 8 s each on 16 vCPUs.", "r²SCAN+rVV10 relaxation, 4 runs (32 atoms): from 9 s (120 k-points, 2 steps) to 15 s (24 k-points, 12 steps) on 16 vCPUs (AMD EPYC), summing to 48 s.", "r²SCAN+rVV10 single point with band energies, 3 runs (32 atoms, 24 k-points): from 5 s (bands at 30 k-points) to 10 s (bands at 85 k-points) on 16 vCPUs, summing to 21 s.", "Together these used 24 vCPU-minutes."]}}